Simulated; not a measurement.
{"formula": "GeTe2", "space_group": "C2/c", "property": "relaxed structure and formation energy", "method": {"name": "r²SCAN+rVV10", "program": "dft", "known_error": "On crystals of molecules or chains in our tests, it missed measured formation enthalpies by 0.07 eV per atom and volumes by 3% on average. Its competing phases and elements may have used any of our builds. Put on one zero, their energies agreed within 0.13 meV per atom in nine of ten, but about one magnetic run in fifty ended in another state."}, "notes": ["A learned potential took the relaxation's first steps, and DFT finished it. No distortion of lower symmetry was looked for, except any that an order of spins or orbitals brings, so the crystal may be unstable against one.", "The values with spin–orbit coupling rest on a further run, with no atom moved. All the others leave it out.", "The hull is built from a list of measured and predicted phases of these elements, in the same method. Most of those were relaxed by a learned potential and then loosely by DFT, which in a few left the potential's cell as it was.", "The states at the Fermi level are averaged over about 0.1 eV.", "The formation energy is relative to diamond Ge and trigonal Te."], "caution": "Some of these results are doubtful; see the notes after them.", "values": {"formation_energy_eV_per_atom": 0.014, "energy_above_hull_meV_per_atom": 60, "cohesive_energy_eV_per_atom": 3.01, "band_gap_eV": 0.0, "states_at_fermi_level_per_eV_per_atom": 0.08, "unenhanced_sommerfeld_coefficient_mJ_per_K2_per_mol_of_atoms": 0.2, "density_g_per_cm3": 5.19, "volume_Å3_per_atom": 34.97, "magnetic_order": "none", "formation_energy_with_spin_orbit_eV_per_atom": 0.015, "band_gap_with_spin_orbit_eV": 0.0, "states_at_fermi_level_with_spin_orbit_per_eV_per_atom": 0.09, "dimensions_of_bonding": 1, "is_polar": false, "nearest_neighbours_Å": {"Ge–Te": 2.6}, "neighbours": {"Ge": "4 Te (2 at 2.60 and 2 at 2.61 Å) [GeTe₄ tetrahedron, angles 101 to 120°]", "Te": "2 Ge at 2.60 and 2.61 Å (79° apart)"}, "shortest_distances_of_other_pairs_Å": {"Ge–Ge": 3.31}, "lowest_mixture_of_other_formulas": [{"formula": "GeTe", "space_group": "R-3m", "share_of_atoms": 0.667, "formation_energy_eV_per_atom": -0.069, "structure_is_from": "Alexandria"}, {"formula": "Te", "share_of_atoms": 0.333}], "energy_above_that_mixture_meV_per_atom": 60}, "measured": ["Measured on GeTe2 (phase not stated): optical gap 0.7 eV (film, crystallised by annealing at 200 C, 100 nm thick, Tauc plot).", "Measured on GeTe2 (amorphous): optical gap 0.85 eV (film, as-deposited by vacuum evaporation, Tauc plot).", "Measured on GeTe2 (phase not stated): optical gap 0.81 eV (film, annealed at 160 °C, partly crystallised, Tauc plot)."], "structure": {"cell": {"a": 11.08, "b": 6.756, "c": 6.626, "beta": 122.22}, "sites": [["Ge", "4e", 0, -0.0011, 0.25], ["Te", "8f", 0.1389, 0.2271, 0.6222]], "relaxed_in": "r²SCAN+rVV10", "before_relaxation": {"source": "a calculated one from the Alexandria database", "space_group": "C2/c", "cell": {"a": 11.177, "b": 6.832, "c": 6.851, "beta": 116.52}, "sites": [["Ge", "4e", 0, 0.0004, 0.25], ["Te", "8f", 0.1354, 0.2193, 0.5971]]}}, "notes_on_the_results": {"notes": ["In a separate calculation of its elastic constants at 0 K, a strain lowered the structure's energy, so it came out mechanically unstable. These values are for it undistorted.", "Through its 4 Te, Ge shares edges with 2 Ge.", "The strongest bonds, judged by their lengths, form chains, and the shortest contact between those is Te–Te at 3.61 Å.", "Another structure of this formula, one built by analogy with a form of GeSe₂, in space group I-42d, whose strongest bonds, judged by their lengths, form a three-dimensional network, lies 35 meV per atom below the crystal. That structure has a formation energy of −0.021 eV per atom and 34.0 Å³ per atom, and is listed with 6 atoms in its primitive cell. On its own mesh of k-points, that structure's gap is 0.4 eV in r²SCAN+rVV10 (a full calculation, which looks between those k-points, may find it up to 1 eV narrower, or closed).", "No moments survive from a start with parallel spins.", "It has no gap, as the valence and conduction bands overlap, by at least 0.36 eV.", "With spin–orbit coupling it has no gap, as the valence and conduction bands overlap by at least 0.53 eV. Without it there is none, as they overlap by at least 0.36 eV. The two overlaps come from different k-points, so a change in them needn't all be the coupling's."]}, "run_times": {"relaxation_and_ground_state": ["The learned potential PET-MAD, first guess at the structure, which DFT may not use (6 atoms): 10 s on 4 vCPUs (Intel Xeon).", "r²SCAN+rVV10 single point, 2 runs (6 atoms): 11 s (180 k-points, light settings) and 13 s (48 k-points, spin-polarised) on 4 vCPUs (AMD EPYC).", "r²SCAN+rVV10 single point (6 atoms, 180 k-points, spin-polarised, light settings): 12 s on 16 vCPUs (AMD EPYC).", "r²SCAN+rVV10 relaxation, 3 runs (6 atoms): from 18 s (192 k-points, 7 steps) to 41 s (448 k-points, 8 steps) on 16 vCPUs (AMD EPYC), summing to 79 s.", "r²SCAN+rVV10 single point with band energies, 2 runs (6 atoms, 6×6×6 k-mesh): 12 s (bands at 282 k-points) and 24 s (bands at 996 k-points) on 16 vCPUs (AMD EPYC).", "r²SCAN+rVV10 single point with band energies (6 atoms, 6×6×6 k-mesh, bands at 18 k-points): 15 s on 4 vCPUs (AMD EPYC).", "r²SCAN+rVV10 single point with density of states (6 atoms, 105 k-points, 840-point k-mesh for the density of states): 16 s on 16 vCPUs (AMD EPYC).", "r²SCAN+rVV10+SOC single point with density of states (6 atoms, 105 k-points, 840-point k-mesh for the density of states): 30 s on 16 vCPUs (AMD EPYC).", "r²SCAN+rVV10+SOC single point with band energies (6 atoms, 105 k-points, bands at 13 k-points): 14 s on 16 vCPUs (AMD EPYC).", "Together these used 53 vCPU-minutes."]}}